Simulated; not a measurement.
{"formula": "CeOs4P12", "space_group": "Im-3", "property": "the elastic constants, and the bulk, shear and Young's moduli", "method": {"name": "small strains, starting from the crystal as relaxed in revPBE+D3", "program": "our DFT code", "run_in": "revPBE+D3", "as_run": ["Our DFT code strained the relaxed crystal, in revPBE+D3."], "in_general": "The cell is strained slightly along each independent direction, its atoms are relaxed, and the elastic constants are read from the stresses, in the ground state's own method and magnetic order. The moduli are Hill's means for a dense polycrystal at 0 K. They say how a perfect crystal gives at first, and nothing of when it yields or breaks. Our DFT code, VASP or ABINIT gives the forces and stresses, and our own scripts fit the constants to them. Outside our DFT code they also relax the atoms, and they correct VASP's stress for its cutoff."}, "notes": ["Our DFT code strained the relaxed crystal, in revPBE+D3."], "values": {"bulk_modulus_in_GPa": 200, "shear_modulus_in_GPa": 128, "Young's_modulus_in_GPa": 317}, "structure": {"cell": {"a": 7.992}, "sites": [["Ce", "2a", 0, 0, 0], ["Os", "8c", 0.25, 0.25, 0.25], ["P", "24g", 0, 0.1432, 0.3564]], "relaxed_in": "revPBE+D3", "starting_structure": "a calculated one from the Materials Project"}, "notes_on_the_results": {"notes": ["Elastic constants in GPa (atoms relaxed under strains of about 1%): C₁₁ = 378, C₁₂ = 111, C₄₄ = 125.", "A polycrystal, by Hill's mean: bulk modulus 200 GPa, shear modulus 128 GPa, Young's modulus 317 GPa, Poisson's ratio 0.24."]}, "run_times": {"this_calculation": ["Our DFT code, revPBE+D3 relaxation in a fixed cell for the elastic constants, 2 runs (17 atoms, 10×10×10 k-mesh, 4 steps): 78 s to 3.6 min each on 16 vCPUs."]}}